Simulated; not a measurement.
{"formula": "SrAgSb", "space_group": "P-62m", "property": "plasma frequency and Fermi velocity", "method": {"name": "r²SCAN+rVV10", "program": "The DFT code and BoltzTraP2 26.3.1", "known_error": "In our tests on 28 metals, its plasma frequencies missed the measured ones by 13% in the median and were mostly too high, most of all in the magnets Fe and FeSn, at 1.7 and 2.6 times the measured."}, "notes": ["The remaining notes are on the crystal's structure and ground state.", "The ground state's two gaps alone don't show whether spin–orbit coupling has inverted the bands."], "caution": "Some of these results are doubtful; see the notes after them.", "structure": {"cell": {"a": 7.698, "c": 4.714}, "sites": [["Sr", "3f", 0.4228, 0, 0], ["Ag", "3g", 0.7582, 0, 0.5], ["Sb", "1a", 0, 0, 0], ["Sb", "2d", "1/3", "2/3", 0.5]], "relaxed_in": "r²SCAN+rVV10", "starting_structure": "a calculated one from the Open Quantum Materials Database"}, "values": {"plasma_frequency_eV": null, "rms_fermi_velocity_1e5_m_per_s": null, "resistivity_times_mean_free_path_1e-16_ohm_m2": null}, "ground_state": {"method": "r²SCAN+rVV10", "program": "dft", "energy_above_hull_meV_per_atom": 57, "magnetic_order": "none"}, "notes_on_the_results": {"notes": ["BoltzTraP2 interpolated the bands from 9000 irreducible k-points. The sums over the Fermi surface are at 300 K, without spin–orbit coupling. The plasma frequency is Drude's, unscreened. All electrons are taken to have one mean free path λ, which isn't calculated. Correlations that make electrons heavier are left out. The figures below failed a check, so they are only a guide, and aren't given as values.", "The plasma frequency is 0.18 eV in the ab plane and 0.28 along c, with a root mean square of 0.21. The root-mean-square velocity is 4.28 × 10⁵ m/s. On their own k-mesh, these sums have 0.003 states per eV and atom at the Fermi level.", "The resistivity times λ is 7400 × 10⁻¹⁶ Ω m² in the ab plane and 2900 along c, with a harmonic mean of 4900. A product of over 999 isn't given as a value, since it is only rough, and the k-mesh's noise can make it far too low.", "With under 0.02 states per eV and atom at the Fermi level the sums are unsure, since the k-meshes may miss or misjudge such small pockets of carriers. The valence and conduction bands overlap by next to nothing, if at all, so the number of carriers depends strongly on the temperature.", "A plasma frequency under 0.2 eV may be mostly the k-mesh's noise.", "The remaining notes are on the crystal's structure and ground state.", "The crystal lies 57 meV per atom above another structure of this formula, one built by analogy with a form of CaAgSb, in space group P6_3/mmc.", "The ground state's bands, in r²SCAN+rVV10, touch or overlap only slightly, and that functional can close a real gap."]}, "run_times": {"this_property": ["r²SCAN+rVV10 single point with band energies (9 atoms, 112 k-points, bands at 42 k-points): 13 s on 4 vCPUs (AMD EPYC).", "r²SCAN+rVV10 single point with band energies, 19 runs (9 atoms, 112 k-points): from 10 s (bands at 320 k-points) to 82 s (bands at 1,500 k-points) on 16 vCPUs, summing to 11 min.", "BoltzTraP2, band interpolation and Boltzmann transport, 5 runs (9 atoms, 4 bands): from 3 s (42 irreducible k-points) to 13 s (1,220 irreducible k-points) on 4 vCPUs (AMD EPYC), summing to 27 s.", "BoltzTraP2, band interpolation and Boltzmann transport, 2 runs (9 atoms, 4 bands): 63 s (3,306 irreducible k-points) and 8.7 min (9,000 irreducible k-points) on 32 vCPUs (AMD EPYC).", "Together these used 8.1 vCPU-hours."]}}